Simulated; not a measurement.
{"material": "amorphous Ge₅₀Ga₁₆S₃₄", "family": "selector and phase-change alloys", "design": {"base": "Ge", "second": "S", "second_percent": 34, "third": "Ga", "third_percent": 16, "fourth": null, "fourth_percent": 0}, "nominal_atomic_percent": {"Ga": 16.0, "Ge": 50.0, "S": 34.0}, "method": "One cell of this glass, which learned potentials quenched from the melt and DFT then relaxed. One cell's values scatter about the glass's. The melts were cooled under a load, which was chosen to bring six trial glasses near their measured densities. So fast a quench leaves more disorder than a real glass has, and the composition may really crystallise or unmix. VASP then calculated the cells in r²SCAN+rVV10 at one k-point, without spin. A cell counts as relaxed if no force is over 0.15 eV/Å. A learned potential proposes how the ions follow a strain or a field, and directions in which it slides are pinned. That can leave one cell's modulus a fifth too high. The moduli are Voigt's averages, an upper bound. Neighbours are counted within 0.4 Å of the sum of their covalent radii but not across four-membered rings, and their means are over the atoms. The mean bond length averages each kind of bond's median. The formation energy is from the elements' crystals and molecules, whose runs had their own cutoff and k-meshes, with no correction. The electrons' responses are plain r²SCAN's. The spectrum is of independent electrons on a finer mesh, with the empty bands raised by HSE06's shift. Tauc's line is fitted where α is 100,000 to 400,000 per cm. The index is at 1550 nm, from that spectrum alone. The index leaves out the defects' absorption, below the Tauc gap or under 0.25 eV in r²SCAN. A nearly gapless cell's index can be a fifth from the others'.", "check_against_measurements": {"summary": "Against measurements on chalcogenide films and glasses, this method's mean error, and its root-mean-square error in a change, were: density 3% low and 4% (32 cases, and 1 with no value); Young's modulus 14% low and 20% (32 cases); index 7% high and 11% (18 cases); dielectric constant κ 4% high and 24% (8 cases, and 2 with no value); Tauc gap 22% low and 29% (27 cases). Over amorphous materials of all sorts, they were 1% high and 2% for 50 bond lengths, and 1% high and 13% for 53 coordination numbers. Between like materials the Tauc gap did no better than predicting no change. There were too few cases to judge dielectric constant κ. No formation energy or thermal conductivity was compared.", "properties": {"density": {"bar": "met", "least_change_taken_as_resolved": "10%"}, "Young's modulus": {"bar": "missed, with an error in a change of 20%, against a bar of 13% and 44% for predicting no change", "least_change_taken_as_resolved": "22%"}, "refractive index": {"bar": "missed, with an error in a change of 11%, against a bar of 3.5% and 22% for predicting no change", "least_change_taken_as_resolved": "13%"}, "mean bond length": {"bar": "missed, with an error in a change of 2.7% among films, against a bar of 2% and 22% for predicting no change", "least_change_taken_as_resolved": "4%"}, "mean coordination number": {"bar": "missed, with an error in a change of 13% (15% among films), against a bar of 10% and 69% for predicting no change", "least_change_taken_as_resolved": "17%"}}, "failed": {"Tauc gap, between like materials": "an error in a change of 29%, against a bar of 9% and 24% for predicting no change"}}, "atoms_in_the_cell": {"Ga": 16, "Ge": 50, "S": 34}, "density_g_per_cm3": 4.293, "youngs_modulus_gpa": 66.316, "mean_coordination": 3.48, "mean_bond_length_angstrom": 2.404, "formation_energy_ev_per_atom": -0.184, "bulk_modulus_gpa": 42.662, "shear_modulus_gpa": 26.72, "failures": [], "structure_from_the_learned_potential": {"cubic_cell_side_angstrom": 13.184, "positions_angstrom": {"Ga": [[9.26, 1.252, 4.738], [7.162, 4.331, 10.227], [6.514, 10.501, 1.991], [9.221, 1.814, 8.179], [5.38, 0.516, 1.102], [8.4, 11.856, 12.22], [3.129, 0.736, 11.431], [1.426, 6.714, 0.506], [12.064, 6.144, 3.414], [7.415, 12.18, 7.878], [6.757, 5.646, 0.784], [2.165, 2.984, 1.259], [4.277, 5.589, 12.081], [5.082, 9.18, 7.545], [5.574, 3.366, 3.459], [9.502, 13.099, 1.766]], "Ge": [[11.713, 11.243, 4.345], [10.28, 0.413, 9.853], [1.836, 9.047, 3.43], [9.296, 5.524, 9.989], [1.025, 7.306, 9.878], [12.574, 9.308, 11.622], [9.21, 3.668, 4.575], [0.436, 11.231, 10.519], [2.98, 10.227, 5.3], [0.086, 2.497, 4.639], [5.646, 5.704, 8.858], [0.946, 9.74, 6.704], [0.605, 4.779, 10.039], [9.444, 5.886, 7.551], [9.299, 8.748, 1.282], [11.966, 10.95, 6.884], [5.64, 0.492, 8.612], [13.148, 1.748, 0.924], [10.146, 3.633, 6.88], [2.464, 3.003, 4.869], [3.455, 10.268, 12.924], [2.818, 4.668, 6.652], [11.487, 3.767, 3.564], [10.923, 7.558, 6.51], [12.242, 12.539, 8.902], [12.576, 3.165, 6.864], [5.218, 12.689, 10.882], [3.097, 8.285, 1.354], [0.509, 0.033, 4.811], [9.481, 9.854, 3.657], [5.272, 10.123, 11.084], [11.681, 9.039, 0.735], [10.979, 5.164, 13.102], [0.617, 5.198, 7.577], [11.34, 4.371, 10.775], [1.67, 9.649, 9.009], [7.36, 6.839, 6.384], [10.983, 3.031, 1.238], [5.223, 5.425, 6.417], [7.519, 8.982, 4.976], [12.34, 6.732, 1.119], [4.064, 1.51, 6.455], [13.063, 10.36, 2.362], [0.198, 7.39, 6.48], [1.81, 12.081, 12.412], [0.697, 12.553, 1.438], [1.883, 2.418, 9.924], [0.431, 1.29, 8.211], [10.899, 2.043, 11.699], [8.893, 6.526, 0.091]], "S": [[8.701, 7.353, 11.184], [1.52, 8.299, 11.917], [6.826, 0.388, 12.405], [13.158, 1.569, 11.825], [6.696, 7.796, 8.433], [8.893, 11.731, 9.967], [5.983, 1.199, 3.122], [7.621, 9.885, 0.032], [2.117, 13.012, 3.164], [6.045, 4.118, 12.267], [11.961, 7.863, 10.002], [8.937, 2.08, 1.513], [7.121, 2.256, 9.072], [5.913, 3.329, 5.772], [3.867, 10.393, 9.093], [10.421, 12.18, 13.158], [3.317, 4.022, 3.014], [6.492, 10.619, 6.385], [3.855, 1.889, 0.128], [3.834, 6.338, 10.005], [8.031, 11.831, 3.053], [10.213, 9.557, 7.258], [6.008, 8.756, 3.309], [3.547, 3.068, 8.201], [9.136, 13.156, 6.659], [2.245, 4.762, 12.804], [10.317, 7.377, 4.323], [10.968, 0.094, 3.529], [6.897, 5.052, 2.899], [0.895, 6.965, 4.326], [4.587, 11.566, 1.461], [1.848, 0.14, 6.805], [3.723, 8.138, 6.164], [5.034, 7.19, 0.363]]}}, "structure_relaxed_by_dft": {"cubic_cell_side_angstrom": 13.119, "positions_angstrom": {"Ga": [[8.396, 1.694, 3.983], [7.18, 4.322, 10.155], [6.507, 10.394, 1.891], [9.096, 1.742, 7.906], [5.481, 0.466, 1.127], [8.36, 11.771, 12.057], [3.073, 0.819, 11.559], [1.472, 6.645, 0.545], [12.064, 6.136, 3.352], [7.417, 12.179, 7.596], [6.774, 5.546, 0.814], [2.122, 2.86, 1.364], [4.275, 5.521, 12.093], [5.064, 9.129, 7.478], [5.502, 3.386, 3.605], [9.708, 12.87, 1.752]], "Ge": [[11.389, 10.893, 4.144], [10.18, 0.343, 9.559], [1.855, 9.04, 3.356], [9.304, 5.547, 9.931], [1.106, 7.285, 9.924], [12.406, 9.293, 11.444], [9.28, 3.882, 4.685], [0.424, 11.21, 10.404], [3.07, 10.179, 5.203], [0.107, 2.379, 4.739], [5.655, 5.795, 8.909], [1.039, 9.731, 6.601], [0.5, 4.814, 10.021], [9.473, 5.94, 7.54], [9.273, 8.659, 1.228], [12.052, 10.976, 6.56], [5.648, 0.463, 8.517], [13.031, 1.661, 0.909], [10.15, 3.669, 6.954], [2.458, 2.987, 5.099], [3.436, 10.231, 12.796], [2.857, 4.745, 6.793], [11.508, 3.783, 3.677], [10.892, 7.63, 6.462], [12.182, 12.465, 8.683], [12.557, 3.184, 6.924], [5.099, 12.724, 10.825], [3.123, 8.243, 1.312], [0.513, 13.046, 5.069], [9.305, 9.698, 3.532], [5.266, 10.132, 10.955], [11.618, 8.95, 0.623], [10.922, 4.997, 12.992], [0.592, 5.258, 7.564], [11.204, 4.165, 10.661], [1.676, 9.593, 8.939], [7.372, 6.842, 6.39], [11.034, 3.054, 1.425], [5.238, 5.459, 6.488], [7.408, 8.922, 4.915], [12.271, 6.628, 1.023], [3.981, 1.581, 6.769], [12.96, 10.207, 2.303], [0.223, 7.408, 6.416], [1.751, 12.035, 12.39], [0.616, 12.432, 1.51], [1.726, 2.495, 10.128], [0.45, 1.361, 8.329], [10.589, 1.821, 11.545], [8.887, 6.428, 0.111]], "S": [[8.676, 7.336, 11.172], [1.407, 8.369, 11.95], [6.82, 0.406, 12.304], [12.917, 1.488, 11.745], [6.746, 7.87, 8.431], [8.736, 11.631, 9.776], [6.039, 1.179, 3.256], [7.616, 9.771, 13.055], [2.041, 12.797, 3.262], [6.071, 4.063, 12.198], [11.924, 7.755, 9.878], [9.007, 1.921, 1.518], [7.083, 2.196, 9.053], [5.985, 3.357, 5.873], [3.844, 10.388, 8.979], [10.439, 12.108, 12.902], [3.25, 3.933, 3.169], [6.381, 10.595, 6.213], [3.935, 1.923, 0.304], [3.883, 6.489, 10.081], [8.024, 11.745, 2.942], [10.226, 9.627, 7.208], [5.934, 8.657, 3.229], [3.503, 3.173, 8.392], [8.792, 0.186, 6.211], [2.238, 4.659, 12.785], [10.302, 7.363, 4.26], [11.086, 13.057, 3.545], [6.902, 4.965, 2.941], [0.963, 6.937, 4.266], [4.582, 11.51, 1.461], [1.99, 0.166, 7.065], [3.792, 8.011, 6.057], [5.053, 7.108, 0.45]]}}, "run_times": ["melt and quench on a learned NEP in LAMMPS, and an anneal on PET-MAD-S 1.6, 6 runs (100 atoms): 838 to 1,023 s each on 4 vCPUs (Intel Xeon).", "r²SCAN+rVV10 relaxation in VASP, 6 runs (100 atoms): 301 to 524 s each on 16 vCPUs (AMD EPYC, Intel Xeon).", "r²SCAN response to a field in VASP, 4 runs (100 atoms): 944 to 2,172 s each on 16 vCPUs (AMD EPYC, Intel Xeon).", "r²SCAN+rVV10 force constants in VASP, 4 runs (100 atoms): 378 to 482 s each on 16 vCPUs (AMD EPYC, Intel Xeon).", "r²SCAN+rVV10 elastic constants in VASP, 6 runs (100 atoms): 558 to 1,674 s each on 16 vCPUs (AMD EPYC, Intel Xeon).", "HSE06 levels in VASP, 4 runs (100 atoms): 117 to 284 s each on 16 vCPUs (AMD EPYC, Intel Xeon).", "r²SCAN optical spectrum in VASP, 4 runs (100 atoms): 330 to 769 s each on 16 vCPUs (AMD EPYC, Intel Xeon)."]}